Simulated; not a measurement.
{"formula": "Fr2PtI6", "space_group": "Fm-3m", "property": "refractive index and optical absorption", "method": {"name": "r²SCAN+rVV10 by independent particles, moved to HSE06's gap, without excitons, local fields, phonons or spin–orbit coupling", "program": "dft", "known_error": "In our tests on 54 crystals with direct gaps over 1.2 eV, it missed the refractive index measured below the gap by 3% on average, while Abbe numbers were about a quarter too high, and absorption near the edge was often only half the measured."}, "notes": ["If p, d or f levels of Pt and I form a band edge, spin–orbit coupling mixes them, which can brighten a weak or forbidden transition, though not one that parity forbids.", "The onsets share the error of HSE06's gap. In our tests on nine compounds of Pd, Pt or Ir without moments, none an oxide, fluoride or chloride, HSE06 missed the measured gap by 0.3 eV on average, either way.", "The remaining notes are on the crystal's structure and ground state.", "Nearly all the compounds of Fr from which the hull is built are copies of like elements' compounds, so a missing competing phase is likelier than usual.", "With spin–orbit coupling a gap in r²SCAN+rVV10 is usually too narrow, so it needn't be nearer the real one than the gap without."], "caution": "Some of these results are doubtful; see the notes after them.", "structure": {"cell": {"a": 11.431}, "sites": [["Fr", "8c", 0.25, 0.25, 0.25], ["Pt", "4a", 0, 0, 0], ["I", "24e", 0.236, 0, 0]], "relaxed_in": "r²SCAN+rVV10", "starting_structure": "a guess, made by putting other elements into another crystal's structure, with its cell estimated from like compounds, by learned potentials and a fit to DFT's volumes"}, "values": {"refractive_index_at_long_wavelengths": 2.38, "electronic_permittivity": 5.67, "refractive_index_at_589_nm": 3.07, "abbe_number": null, "onset_of_direct_absorption_at_1_per_μm_eV": 1.87, "onset_above_band_gap_eV": 0.63, "onset_of_direct_absorption_at_10_per_μm_eV": 2.12, "direct_absorption_at_589_nm_per_μm": 9.7, "efficiency_of_an_ideal_solar_cell_0.5_μm_thick_by_direct_absorption_percent": 15.4}, "ground_state": {"method": "r²SCAN+rVV10", "program": "dft", "energy_above_hull_meV_per_atom": 0, "magnetic_order": "none"}, "notes_on_the_results": {"notes": ["Every transition is moved up by 0.60 eV, which makes the least direct gap 1.26 eV, as in HSE06. The band gap in HSE06 is 1.24 eV, and without phonons nothing is absorbed between the two.", "The transition across r²SCAN+rVV10's least direct gap, at X, is forbidden or nearly so: its Kane energy 2|p|²/m is under 0.01 eV. The first transition at that point whose mean Kane energy is 1 eV or more lies 0.62 eV higher.", "Direct absorption that is under 1 per μm, but can still matter in a thick piece, begins at the least direct gap of 1.26 eV.", "Up to 8 eV, the mean ε₂, smoothed by 0.1 eV, has peaks of 7.8 at 2.5 eV, 4.6 at 4.3 eV and 8.2 at 7.5 eV.", "Light of 589 nm lies above the direct gap, so the index there is the real part of a complex one, which we haven't tested and which can change fast with the wavelength. The index doesn't rise from 656 nm to 486, where it is 3.08 and 2.21, so it has no Abbe number.", "Sunlight (AM1.5G) offers 38.2 mA/cm² above the band gap of 1.24 eV, of which a film 500 nm thick on a mirror, with no reflection at its front, absorbs 18.2. With only the radiative loss of a perfect absorber with that gap, a film's efficiency would be 15.4%.", "Spin–orbit coupling, which is left out, narrows the band gap by 0.18 eV, but hardly changes the least direct one.", "The remaining notes are on the crystal's structure and ground state.", "In our tests on compounds of Rh, Ir, Pd, Pt or Au with oxygen or a halogen, so narrow a gap in r²SCAN+rVV10 was typically 45 to 65% narrower than HSE06's, which may itself be too wide."]}, "run_times": {"this_property": ["HSE06 single point with band energies (9 atoms, 3×3×3 k-mesh, bands at 3 k-points): 11 s on 32 vCPUs (Intel Xeon).", "r²SCAN+rVV10 single point with independent-particle optics, 2 runs (9 atoms, 5×5×5 k-mesh): 43 s (1 k-point for the optics, 22 empty bands) and 6.2 min (68 empty bands, k·p interpolation between the k-points) on 4 vCPUs (Intel Xeon).", "Together these used 34 vCPU-minutes."]}}